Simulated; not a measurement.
{"formula": "BaErAgS3", "space_group": "C2/m", "property": "lattice thermal conductivity", "of": {"temperature_K": 600}, "method": {"name": "the phonons' Boltzmann equation with three-phonon, four-phonon and isotope scattering, and wave-like tunnelling between branches, on forces from r²SCAN", "program": "Our DFT code, phono3py 4.13 and FourPhonon 1.3, with our own scripts for the force constants", "known_error": "In our tests near 300 K, some in PBEsol, crystals that were too anharmonic for this method or had imaginary modes came out at 0.3 to 4 times the measured value."}, "notes": ["Wavevectors q are in the reciprocal axes of the conventional cell.", "Our tests of these vibrations against measurement had no crystal with a partly filled 4f shell in the core.", "The remaining notes are on the crystal's structure and ground state.", "Er is calculated as trivalent, with its 4f electrons held in the core, so their moment and levels are left out. Its PAW file is pslibrary's, regenerated with an added f projector that was set by agreement with VASP.", "r²SCAN puts Cu's and Ag's filled d levels too high, so such a compound's gap is typically 0.6 to 1.1 eV too narrow, and can close."], "caution": "Some of these results are doubtful; see the notes after them.", "values": {"conductivity_W_per_m_K": null}, "structure": {"cell": {"a": 17.442, "b": 4.03, "c": 8.553, "beta": 102.87}, "sites": [["Ag", "4i", 0.0188, 0, 0.7104], ["Ba", "4i", 0.3642, 0, 0.9296], ["Er", "4i", 0.3363, 0, 0.4198], ["S", "2a", 0, 0, 0], ["S", "2d", 0, 0.5, 0.5], ["S", "4i", 0.1748, 0, 0.3707], ["S", "4i", 0.1763, 0, 0.7997]], "relaxed_in": "r²SCAN", "starting_structure": "a measured one from the Crystallography Open Database"}, "ground_state": {"method": "r²SCAN", "program": "our DFT code", "energy_above_hull_meV_per_atom": 11, "magnetic_order_without_4f_moments": "none"}, "notes_on_the_results": {"notes": ["The conductivity isn't settled, since at 600 K the calculated widths of its phonons are on average 29.4% of their frequencies, counting none as over 100%, and we trust this perturbation theory only up to 8%. The fitted force constants give no imaginary phonon.", "The solution itself came to 0.40 W/(m K), as a mean over directions. That and the figures below may be far off, and count as no values. In our tests, crystals that were too anharmonic mostly came out at 0.4 to 0.9 times their measured conductivities, but CuI at 4 times. The force constants were fitted to the forces in 118 randomly displaced supercells, with Born charges found by perturbation theory in our DFT code with r²SCAN.", "By direction, the solution came to 0.36 W/(m K) along a, 0.45 along b and 0.41 along c, and its principal values are 0.35, 0.41 and 0.45. The lowest lies 7° from the normal to b and c.", "The heat capacity is 1.67 MJ/(m³ K). In displacements as large as classical thermal motion's, the cubic forces are 29% of the harmonic ones. The strongest bonds set that figure, which says little of a loosely held atom. Over all the modes, most of which carry little heat, the phonons' widths are on average 29.4% of their frequencies. Four-phonon collisions make 31% of the scattering of those that carry the heat.", "Half of the heat is carried by phonons below 71 cm⁻¹, and nine tenths below 131, in a spectrum that reaches 297. Half is carried by free paths of over 0.98 nm, in modes that hold 3.5% of the heat capacity. Half is carried by phonons that are faster than 1.5 km/s, and half by those that live longer than 0.77 ps. These medians follow whichever modes still carry the heat, so more scattering can raise them.", "By frequency, in steps of 25 cm⁻¹ from zero, the shares of the heat are 13, 21, 18, 15, 19, 5, 0, 2 and 2%, with 4% above 225. By branch, counted from the lowest at each wavevector, the first 6 carry 4, 9, 3, 18, 2 and 3%, and the other 30 together 61%.", "These are the 8 modes with the largest shares of the heat on this mesh of 714 wavevectors, each with its number of equivalent wavevectors, its frequency, speed and lifetime, and their joint share: branch 4 at q = (0, 0, 1/7), ×2, 24 cm⁻¹, 4.0 km/s, 8.4 ps, 6.4%; branch 4 at q = (1/3, 0, −1/7), ×2, 31 cm⁻¹, 3.8 km/s, 5.7 ps, 4.0%; branch 4 at q = (0, 1/17, 1/7), ×4, 33 cm⁻¹, 4.0 km/s, 1.3 ps, 1.6%; branch 4 at q = (1/3, 1/17, −1/7), ×4, 37 cm⁻¹, 3.5 km/s, 1.6 ps, 1.6%; branch 1 at q = (0, 1/17, 0), ×2, 11 cm⁻¹, 2.2 km/s, 7.4 ps, 1.3%; branch 4 at q = (1/3, 0, 0), ×2, 27 cm⁻¹, 3.8 km/s, 1.6 ps, 1.3%; branch 1 at q = (0, 0, 1/7), ×2, 12 cm⁻¹, 2.0 km/s, 6.1 ps, 1.2%; branch 4 at q = (1/3, 1/17, 0), ×4, 33 cm⁻¹, 3.6 km/s, 0.99 ps, 1.1%. The modes nearest Γ also stand for the longer waves that the mesh misses, so their shares, and those of the lowest frequencies, depend on the mesh. The four-phonon rates are sampled at random, so the lifetime and share of a mode that is scattered mostly that way can be far off.", "It would be 31% higher without four-phonon scattering, the same with one isotope of each element, and the same by relaxation times, which treat every collision as resisting the flow. Tunnelling between modes gives 61% of it, or 0.25 W/(m K), which is left out of the shares of the heat above. Our own correction for the longest sound waves, which phono3py's mesh samples poorly, gives 3% of the conductivity. In grains of 100 nm, whose walls scatter every phonon, it is 0.40 W/(m K), or 100% as much. That includes 0.25 W/(m K) of tunnelling, which was calculated again with the walls' scattering added to the modes' widths. Of the heat in those grains, tunnelling aside, half is carried below 74 cm⁻¹ and nine tenths below 132, and the lowest three branches carry 16%. With tunnelling, the conductivity within such a grain is 0.35 W/(m K) along a, 0.45 along b and 0.40 along c. Tunnelling isn't calculated again for the mean values without four-phonon scattering and with one isotope of each element, but is held at 0.25 W/(m K).", "By the fitted force constants, the lowest optical mode at Γ is 17 cm⁻¹, moving the atoms mostly along b, with 76% of its kinetic energy on Ag and 11% on Er; and the lowest mode of the waves that double the cell, at q = (1/2, 1/2, 1/2), is 5 cm⁻¹, moving the atoms mostly along b, with 95% of its kinetic energy on Ag. Under 40 cm⁻¹ the fit can be off by tens of cm⁻¹, and can hide a weak instability. A mode can be low because its atoms are heavy, so these shares needn't show which atom is held most loosely.", "At 600 K its phonons are strongly damped. Heat then also shifts their frequencies, which is left out, and can change the value by a third or more. The 4f levels of Er, which scatter phonons and hold heat in a real crystal, are left out.", "In its harmonic spectrum, by frozen waves, a mode at Γ or on the zone's boundary is too soft, beside the calculation's noise, to be sure of its frequency or that it's real."]}, "run_times": {"this_property": ["Drawing of randomly displaced supercells: 1 s on 4 vCPUs (AMD EPYC).", "Our DFT code, r²SCAN single point, 80 runs: from 10 s (60 atoms, 4 k-points) to 41 s (60 atoms, 18 k-points) on 16 vCPUs, summing to 22 min.", "Our DFT code, r²SCAN single point, 42 runs: from 21 s (48 atoms, 4 k-points) to 33 s (36 atoms, 8 k-points) on 4 vCPUs (AMD EPYC), summing to 19 min.", "Our DFT code, r²SCAN DFPT permittivity and Born charges with their ground state (12 atoms, 96 k-points, 8×8×8 k-mesh for the field's response in a reduced basis, 10×10×10 k-mesh for the sum of the electric susceptibility): 7.3 min on 16 vCPUs (AMD EPYC).", "phono3py and FourPhonon, phonon Boltzmann transport with three-phonon scattering and randomly sampled four-phonon processes, after a fit of force constants to given forces (12 atoms, 714 three-phonon q-points): 6.1 min on 16 vCPUs (AMD EPYC).", "Together these used 11 vCPU-hours."]}}